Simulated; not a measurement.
{"formula": "PrSiBO5", "space_group": "P3_1", "property": "relaxed structure and formation energy", "method": {"name": "r²SCAN", "program": "our DFT code", "known_error": "On compounds of trivalent lanthanides with 4f in the core in our tests, it missed measured volumes by 1.5% and five formation enthalpies by 0.1 eV per atom on average. Its competing phases and elements may have used any of our builds. Put on one zero, their energies agreed within 0.13 meV per atom in nine of ten, but about one magnetic run in fifty ended in another state."}, "notes": ["A learned potential took the relaxation's first steps, and DFT finished it. No distortion of lower symmetry was looked for, except any that an order of spins or orbitals brings, so the crystal may be unstable against one.", "The hull is built from a list of measured and predicted phases of these elements, in the same method. Most of those were relaxed by a learned potential and then loosely by DFT, which in a few left the potential's cell as it was.", "A label such as O1 counts that element's sites, in the structure's order.", "Pr is calculated as trivalent, with its 4f electrons held in the core, so their moment and levels are left out. Its PAW file is pslibrary's, regenerated with an added f projector that was set by agreement with VASP.", "Holding 4f in the core leaves false steps in formation energy from one lanthanide to the next. In our tests against measurement, and relative to La₂O₃, the sesquioxides in plain r²SCAN are bound too weakly by 0.4 eV for each Pr, 0.25 for Nd and 0.1 for Sm, and too strongly by up to 0.1 for Tb to Er and 0.2 for Tm. Gd's and Lu's, with 4f in the valence, are 0.15 and 0.2 too weak on that scale. The steps are smaller in alloys. The energy above the hull mostly cancels these steps. A frozen 4f shell overstates the lanthanides' contraction. In our r²SCAN tests against measured cells, insulators' volumes were typically 2% too large with Pr or Nd and 1 to 2% too small with Dy to Tm, against 0.5% too large with Y, La or Lu. Pr's filled 4f level can really lie above the anions' bands, and narrow the gap greatly. Pr₂O₃'s measured optical gap is 3.9 eV (quoted by Boust et al., arXiv:2110.00400), while in our test HSE06 gave 5.3 with Pr's 4f shell frozen.", "The gap in r²SCAN is usually too narrow, unless a real 4f level lies inside it."], "caution": "Some of these results are doubtful; see the notes after them.", "structure": {"cell": {"a": 6.869, "c": 6.656}, "sites": [["Pr", "3a", 0.0008, 0.4157, 0], ["Si", "3a", 0.0018, 0.4166, 0.4977], ["B", "3a", 0.1153, 0.0999, 0.3608], ["O", "3a", 0.0642, 0.0105, 0.562], ["O", "3a", 0.1391, 0.3305, 0.3496], ["O", "3a", 0.1477, 0.6021, 0.6633], ["O", "3a", 0.3494, 0.1546, 0.3076], ["O", "3a", 0.5268, 0.3924, 0.6691]], "relaxed_in": "r²SCAN", "before_relaxation": {"source": "a guess, made by putting other elements into another crystal's structure, and relaxing or resizing it with learned potentials", "space_group": "P3_1", "cell": {"a": 6.864, "c": 6.685}, "sites": [["Pr", "3a", 0.0002, 0.4162, 0], ["Si", "3a", 0.001, 0.4169, 0.4989], ["B", "3a", 0.1153, 0.0994, 0.3646], ["O", "3a", 0.0657, 0.0124, 0.5663], ["O", "3a", 0.1394, 0.3303, 0.3513], ["O", "3a", 0.1467, 0.6049, 0.6637], ["O", "3a", 0.35, 0.154, 0.312], ["O", "3a", 0.5297, 0.393, 0.6683]]}}, "values": {"formation_energy_eV_per_atom": -3.208, "energy_above_hull_meV_per_atom": 0, "band_gap_eV": 6.05, "gap_is_direct": false, "least_direct_gap_eV": 6.09, "density_g_per_cm3": 4.76, "volume_Å3_per_atom": 11.33, "magnetic_order_without_4f_moments": "none", "dimensions_of_bonding": 3, "is_polar": true, "nearest_neighbours_Å": {"B–O": 1.44, "Si–O": 1.6, "Pr–O": 2.41}, "neighbours": {"Pr": "9 O at 2.41 to 2.75 Å [1 more O at 3.48 Å]", "Si": "4 O (2 at 1.60 and 2 at 1.66 Å) [SiO₄ tetrahedron, angles 101 to 119°]", "B": "4 O (2 at 1.44, 1 at 1.50 and 1 at 1.51 Å)", "O1": "2 B at 1.44 Å (126° apart) and 1 Pr at 2.55 Å", "O2 and O4": "1 B at 1.50 to 1.51 Å, 1 Si at 1.66 Å (B–O–Si 124 to 125°) and 2 Pr at 2.57 to 2.75 Å", "O3 and O5": "1 Si at 1.60 Å and 2 Pr at 2.41 to 2.53 Å"}, "shortest_distances_of_other_pairs_Å": {"Pr–Si": 3.31}, "lowest_mixture_of_other_formulas": [{"formula": "PrBO3", "space_group": "Pnma", "share_of_atoms": 0.625, "formation_energy_eV_per_atom": -3.277, "structure_is_from": "the Materials Project"}, {"formula": "SiO2", "space_group": "P3_221", "share_of_atoms": 0.375, "formation_energy_eV_per_atom": -3.021, "structure_is_from": "the Materials Project"}], "energy_above_that_mixture_meV_per_atom": -26}, "notes_on_the_results": {"notes": ["Through its 9 O, Pr shares edges with 4 Pr, 2 Si and 2 B, and corners with 4 Si and 2 B. Through its 4 O, Si shares edges with 2 Pr, and corners with 4 Pr and 2 B. Through its 4 O, B shares edges with 2 Pr, and corners with 2 Pr, 2 Si and 2 B (B–O–B 126°).", "The formation energy is relative to double hcp Pr, diamond Si, α-rhombohedral B and O₂ molecules.", "Learned potentials relaxed some other structures of this formula and put them higher, and DFT didn't calculate them, so one may still be lower. The nearest is in space group P3_121, and is estimated to lie about 5 meV per atom higher.", "The relaxed crystal is itself among the listed phases, one built by analogy with a form of CeSiBO₅.", "No moments survive from a start with parallel spins.", "The band gap is indirect, from a point near k = (0.67, −0.33, 0.01) to Γ. The least direct gap lies at Γ. Here k is in the reciprocal axes of the conventional cell."]}, "run_times": {"relaxation_and_ground_state": ["The learned potential PET-OMat, first guess at the structure, which DFT may not use (24 atoms): 9 s on 4 vCPUs (Intel Xeon).", "Our DFT code, r²SCAN single point, 2 runs (24 atoms): 17 s (4×4×4 k-mesh, spin-polarised) and 17 s (150 k-points) on 16 vCPUs (Intel Xeon).", "Our DFT code, r²SCAN relaxation (24 atoms, 4×4×4 k-mesh, 6 steps): 15 s on 16 vCPUs (Intel Xeon).", "Our DFT code, r²SCAN single point with band energies, 2 runs (24 atoms, 4×4×4 k-mesh): 16 s (bands at 49 k-points) and 23 s (bands at 34 k-points) on 16 vCPUs (Intel Xeon).", "Together these used 24 vCPU-minutes."]}}